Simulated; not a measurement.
{"formula": "Tl2VCl5F", "space_group": "I4mm", "property": "effective masses", "method": {"name": "r²SCAN+U+rVV10 without spin–orbit coupling or phonons, as the bare bands' conductivity masses, averaged over each edge's carriers at 300 K", "program": "The DFT code and BoltzTraP2 26.3.1"}, "notes": ["A carrier's mass is the harmonic mean over directions.", "The distance to the next band is the least at one k-point, among the states within 0.1 eV of the edge.", "The masses are averaged over magnetic domains.", "The moments are held in their order, which a real crystal may have lost at 300 K. Another order, even of nearly the same energy, can halve or double a heavy mass.", "These masses can depend strongly on the U, and with the same U two codes differed by a quarter in one of our tests. Real carriers in such a crystal may hop as small polarons, which are left out.", "The remaining notes are on the crystal's structure and ground state.", "In our tests on five chlorides and bromides, the gap in r²SCAN with a U was up to 1.5 eV too narrow. We have tested no fluoride, whose gap may be several eV too narrow.", "r²SCAN+U+rVV10 can choose the wrong magnetic order, or give one to a crystal that really has none.", "A U can give moments to a compound with one d electron that really has none, as it does the metal SrVO₃, and VO₂, whose ions really pair."], "caution": "Some of these results are doubtful; see the notes after them.", "values": {"electron_mass_mₑ": 5.0, "electron_masses_by_direction_mₑ": {"in the ab plane": 6.1, "along c": 3.7}, "electron_density_of_states_mass_mₑ": 4.4, "effective_density_of_conduction_states_at_300_K_per_cm3": 2.3e+20, "distance_to_the_next_conduction_band_of_its_spin_eV": 0.0, "hole_mass_mₑ": 1.5, "hole_masses_by_direction_mₑ": {"in the ab plane": 2.8, "along c": 0.78}, "hole_density_of_states_mass_mₑ": 2.1, "effective_density_of_valence_states_at_300_K_per_cm3": 7.8e+19, "distance_to_the_next_valence_band_of_its_spin_eV": 0.18}, "structure": {"cell": {"a": 6.993, "c": 8.933}, "sites": [["Tl", "4b", 0, 0.5, 0], ["V", "2a", 0, 0, 0.2469], ["Cl", "2a", 0, 0, 0.5001], ["Cl", "8c", 0.2373, 0.2373, 0.2491], ["F", "2a", 0, 0, 0.0491]], "relaxed_in": "r²SCAN+U+rVV10 (U = 1 eV on V)", "starting_structure": "a calculated one from the Alexandria database"}, "ground_state": {"method": "r²SCAN+U+rVV10", "program": "dft", "energy_above_hull_meV_per_atom": 18, "magnetic_order": "antiferromagnetic", "kind_of_order_is_decided_in_this_method": false}, "notes_on_the_results": {"notes": ["The gap of these bands, 0.98 eV, is well under HSE06's, 1.99, but HSE06 can overstate the gaps of such compounds, so either may be the nearer.", "The magnetic cell is twice as large as the crystal's primitive cell. That folds the bands, so the next band can be the same one, brought from another wavevector.", "The remaining notes are on the crystal's structure and ground state.", "The magnetic order is undecided, since the lowest states are too close to rank with confidence.", "The gap depends on the order: in r²SCAN+U+rVV10 and on the same k-points, another state, with a net moment of 1.0 μB per formula unit, has a gap that is 0.24 eV narrower."], "on_the_method": {"known_error": "We have no test on magnets or on bands as narrow as its electrons', whose masses depend strongly on the functional and the U, and whose real carriers often hop as small polarons."}}, "run_times": {"this_property": ["r²SCAN+U+rVV10 single point with band energies, 5 runs (18 atoms, 96 k-points, spin-polarised): from 29 s (bands at 32 k-points) to 1.8 min (bands at 320 k-points) on 16 vCPUs (Intel Xeon), summing to 7.1 min.", "BoltzTraP2, band interpolation and Boltzmann transport (18 atoms, 10 bands, 295 irreducible k-points): 5 s on 4 vCPUs (Intel Xeon).", "Together these used 1.9 vCPU-hours."]}}